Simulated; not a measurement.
{"formula": "CsBiMgBr6", "space_group": "P312", "property": "spin–orbit splittings at the band edges", "method": {"name": "r²SCAN with spin–orbit coupling", "program": "dft", "known_error": "In our tests on 11 semiconductors with no atom heavier than tellurium, r²SCAN's split-off energies were typically 5% under the measured ones (in Carrier and Wei, arXiv:cond-mat/0403409), while its gaps are usually too narrow, and its spin splittings have had only one test against measurement (Sakano et al., arXiv:1205.3005)."}, "notes": ["The bands, and so the gap, were made self-consistent with spin–orbit coupling, with no atom moved.", "Coordinates of k are in the reciprocal axes of the conventional cell.", "The remaining notes are on the crystal's structure and ground state.", "Without spin–orbit coupling, the gap in r²SCAN+rVV10 of a compound of Pb, Bi or Po can be far wider than the real one, as it is in PbTe and Bi₂Te₃.", "With spin–orbit coupling a gap in r²SCAN+rVV10 is usually too narrow, so it needn't be nearer the real one than the gap without."], "values": {"r²SCAN_gap_without_the_coupling_eV": 3.95, "r²SCAN_gap_with_the_coupling_eV": 2.79, "valence_top_at": "H", "conduction_bottom_at": "near k = (0.67, −0.33, 0.25)", "valence_spin_splitting_meV": 120, "conduction_spin_splitting_meV": 270}, "structure": {"cell": {"a": 7.132, "c": 8.022}, "sites": [["Cs", "1a", 0, 0, 0], ["Bi", "1d", "1/3", "2/3", 0.5], ["Mg", "1f", "2/3", "1/3", 0.5], ["Br", "6l", 0.3768, 0.0199, 0.3014]], "relaxed_in": "r²SCAN+rVV10", "starting_structure": "a calculated one from the Alexandria database"}, "ground_state": {"method": "r²SCAN+rVV10", "program": "dft", "energy_above_hull_meV_per_atom": 43, "magnetic_order": "none"}, "notes_on_the_results": {"notes": ["Without the coupling, the conduction edge at A has three levels within 387 meV. With it, the second pair of levels there lies 1.57 eV higher than the first, and the third 1.88 eV higher. The closest fit to one threefold level has a split-off energy of 1.69 eV. That doesn't count as a value, since levels so far apart may be unrelated, and fit by chance.", "Without the coupling, the valence edge isn't a threefold level that lies clear of the other bands, so it gets no split-off energy.", "Spins at the valence edge: the band's two branches lie 116 meV apart, with their spins along [0 0 1]. The edge is a valley away from the k-points at which time reversal makes them meet, so it has no linear coefficient. Of such points the band comes nearest to the edge at L, 85 meV lower, near which its branches part by 2αk, with α of 0.38 eV Å roughly along [0 1 0], 0.22 along [2 1 0], and next to nothing at right angles to both.", "Spins at the conduction edge: the band's two branches lie 266 meV apart, with their spins along [0 0 1]. The edge is a valley away from the k-points at which time reversal makes them meet, so it has no linear coefficient. Of such points the band comes nearest to the edge at A, 98 meV higher, near which its branches part by 2αk, with α of 0.32 eV Å across [0 0 1] and next to nothing along it."]}, "run_times": {"this_property": ["r²SCAN single point, 2 runs (9 atoms): 8 s (150 k-points) and 10 s (48 k-points) on 4 vCPUs.", "r²SCAN single point with band energies, 2 runs (9 atoms, 48 k-points): 12 s (bands at 46 k-points) and 16 s (bands at 39 k-points) on 4 vCPUs (AMD EPYC).", "r²SCAN+SOC single point with band energies (9 atoms, 48 k-points, with a search for the band edges over many further k-points): 27 s on 16 vCPUs (Intel Xeon).", "Together these used 10 vCPU-minutes."]}}